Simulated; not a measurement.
{"film": "borosilicate glass with four B to 15 Si", "guest": "Os", "method": "Plane-wave PAW DFT in our DFT code, at Γ, in fixed periodic cells with one added atom of the guest. Many starts were proposed by a learned potential, and r²SCAN found every structure here, with a cutoff of 330 eV, coarse grids and a held total spin. Energies are single points at those structures, with a free spin and the program's search for lower electronic states, in r²SCAN, r²SCAN+rVV10 and PBEsol at 570 eV, and in HSE06 and DD-PBE0 at 510 eV. (The cutoffs are smooth, and the program's warnings quote their upper ends, 10% higher.) Another method may prefer another site, spin or path than r²SCAN's. DD-PBE0 is PBE0 with 1/ε∞ of exact exchange, here 0.47. A full shell with a wide gap was tested for a magnetic state only in r²SCAN. There is no spin–orbit coupling, and no thermal or zero-point term. A cell's highest filled and lowest empty Kohn–Sham levels are given where they lie at the guest, shifted for its images, which can put them outside the gap.", "cells": "The film is modelled by 5 periodic cells, with no surface, which were chosen from 12 for a low energy and a wide gap. Each was built from chosen groups, with no dangling bond, by Wooten, Winer and Weaire's bond switching on our own rough springs, at a chosen 2.12 g/cm³, so its chemistry is assumed, and a deposited film has more defects. The learned potential PET-MAD-S 1.6 then relaxed each, with or without a brief anneal, and kept whichever of 40 or more local disturbances lowered it, and r²SCAN+rVV10 relaxed it to zero stress. This record uses 2 of them.", "check_against_measurements": "We found no measured energy of solution or charge level to check these against. Ten ions' bonds in silica, two silicate glasses and As₂Se₃ were a mean of 3.7% from those in X-ray absorption, and mostly too long, which missed our mark of 3%. The measured ions have compensating charges nearby, which these lack, and six are in a glass of another composition.", "known_errors": "Cells scatter by a median 0.14 eV, and in 10 trials another seed's first search moved the stablest energy by a mean of 0.15 eV (each about 6% of a typical one), and at worst by 0.65 eV. In cells four times as large, 9 energies at charge +1 moved by a mean of 0.02 eV (about 1%), 16 at +2 by 0.10 eV (2%), and 10 at higher charges by 0.25 eV (5%), and at worst by 0.53 eV. About a tenth of charged sites have a potential that is centred away from the guest, and can be further off. VASP's r²SCAN, at the same structures, differed from 21 energies of solution by a mean of 0.04 eV (1.5%). A search twice as hard found a site over 0.1 eV lower for 16 of 81 charges, and ended that much higher for 3. Real films have rarer and deeper sites, and other defects, than a few small cells do, and their density may differ.", "film_alone": {"atoms_in_a_cell": {"Si": 30, "B": 8, "O": 72}, "density_g_per_cm3": 2.11, "r²SCAN_permittivity_at_Γ_as_a_median_of_three_cells": {"static": 3.62, "optical": 2.11}, "gap_at_Γ_eV": {"r²SCAN": 6.36, "r²SCAN+rVV10": 6.22, "PBEsol": 5.68, "HSE06": 7.48, "DD-PBE0": 10.54}}, "definitions": "An energy of solution is that of moving one atom from its own crystal (hcp Os, relaxed in each semilocal method on a dense mesh), or from the vacuum, to the lowest site found in a cell. Any electrons go to or from the middle of that method's gap. A real contact sets another Fermi level, and each eV higher adds the charge × 1 eV, so a negative energy needn't mean that the metal dissolves. A charge is the whole cell's, and needn't be the guest's oxidation state. Its images are corrected by Kumagai and Oba's scheme. Charges from −1 to +3 were tried. A learned potential relaxed over 100 starts in a cell, in its voids and its bonds, and at each charge r²SCAN relaxed the lowest few and some others. The guest replaces no atom, so a slow reaction with the film could end lower. A charge has values only if r²SCAN leaves no loose electron, hole or spin in the film in at least half of the cells, though the film's own bonds may take up or give a pair of electrons. A level under 0 or over the gap lies in a band. Two of the film's atoms count as bonded up to 0.33 Å over their covalent radii's sum, unless both are Si, Ge, B or P and they share two or more N, O or C neighbours. A bond is listed as broken or made only if their distance also changes by over 0.5 Å, and a metal's contacts with metals, Si or Ge aren't listed.", "stablest_charge_at_mid-gap": {"r²SCAN": "0", "r²SCAN+rVV10": "0", "PBEsol": "0", "HSE06": "0", "DD-PBE0": "+1"}, "its_mean_energy_of_solution_eV": {"from_its_crystal": {"r²SCAN": 6.25, "r²SCAN+rVV10": 6.32, "PBEsol": 6.75}, "from_the_free_atom": {"r²SCAN": -1.83, "r²SCAN+rVV10": -2.24, "PBEsol": -2.71, "HSE06": -1.21, "DD-PBE0": -0.89}}, "references'_moments_μB": {"the_free_atom": 4.0}, "mean_charge_levels_over_the_valence_edge_eV": {"r²SCAN": {"+3/+2": -0.48, "+2/+1": 1.32, "+1/0": 2.55, "0/−1": 4.31}, "r²SCAN+rVV10": {"+3/+2": -0.47, "+2/+1": 1.37, "+1/0": 2.52, "0/−1": 4.29}, "PBEsol": {"+3/+2": -0.23, "+2/+1": 1.16, "+1/0": 2.0, "0/−1": 3.64}, "HSE06": {"+3/+2": 0.38, "+2/+1": 2.38, "+1/0": 3.43, "0/−1": 5.29}, "DD-PBE0": {"+3/+2": 2.0, "+2/+1": 4.59, "+1/0": 5.46, "0/−1": 7.5}}, "methods_agree_on": {"the_stablest_charge": false, "the_sign_from_its_crystal": true, "the_sign_from_the_free_atom": true}, "by_charge": {"−1": {"mean_from_its_crystal_eV": {"r²SCAN": 7.38, "r²SCAN+rVV10": 7.5, "PBEsol": 7.55}, "mean_from_the_free_atom_eV": {"r²SCAN": -0.7, "r²SCAN+rVV10": -1.06, "PBEsol": -1.92, "HSE06": 0.33, "DD-PBE0": 1.53}, "r²SCAN_lowest_sites": {"cell 1": {"from_its_crystal_eV": 7.61, "charge_correction_in_that_eV": 0.41, "film's_bonds_changed": {"broken": {"Si–O": 1}}, "neighbours_Å": "O 1.90, O 2.19, Si 2.32, Si 2.34", "guest's_Bader_charge_e": -0.46, "cell's_moment_μB": 1.0, "guest's_Hirshfeld_moment_μB": 0.85, "highest_filled_level": {"over_the_film's_valence_edge_eV": 4.64, "share_on_the_guest": 0.82}, "lowest_empty_level": {"over_the_film's_valence_edge_eV": 6.2, "share_on_the_guest": 0.71}, "atoms_within_3.6_Å_of_the_guest_xyz": "O 1.06 -0.44 1.51; O -1.35 0.09 -1.72; Si -1.11 -1.60 -1.26; Si -0.37 2.31 -0.11; B 2.00 0.52 1.68; O -0.31 -2.76 -0.31; O 3.09 0.62 0.84; Si -2.37 1.36 -1.79; O -1.78 2.59 -0.94; O -0.56 3.06 1.34; B -0.16 -3.31 0.91; O 0.73 3.26 -0.92; O -2.69 -2.00 -1.09; O 2.87 0.92 -1.86; O -0.84 -2.84 2.00; O -0.67 -2.19 -2.74"}, "cell 2": {"from_its_crystal_eV": 7.16, "charge_correction_in_that_eV": 0.44, "film's_bonds_changed": {"broken": {"Si–O": 1}}, "neighbours_Å": "O 1.95, O 2.11, B 2.12, Si 2.25", "guest's_Bader_charge_e": -0.3, "cell's_moment_μB": 1.0, "guest's_Hirshfeld_moment_μB": 0.85, "highest_filled_level": {"over_the_film's_valence_edge_eV": 4.72, "share_on_the_guest": 0.68}, "lowest_empty_level": {"over_the_film's_valence_edge_eV": 5.77, "share_on_the_guest": 0.73}, "atoms_within_3.6_Å_of_the_guest_xyz": "O 1.21 1.26 0.86; O -0.78 -1.82 -0.71; B -1.28 -1.55 0.69; Si -1.47 1.55 -0.71; Si 1.96 2.31 -0.09; O -0.76 -2.47 1.63; O -2.69 -1.45 0.74; O 1.49 2.26 -1.65; O -2.95 0.79 -0.89; O -1.89 2.74 0.42; Si -1.12 -2.26 -2.23; O -1.10 2.41 -2.09; Si -3.42 -0.05 0.44; Si 0.34 2.20 -2.79; O 3.15 -0.18 -1.72"}}}, "0": {"mean_from_its_crystal_eV": {"r²SCAN": 6.25, "r²SCAN+rVV10": 6.32, "PBEsol": 6.75}, "mean_from_the_free_atom_eV": {"r²SCAN": -1.83, "r²SCAN+rVV10": -2.24, "PBEsol": -2.71, "HSE06": -1.21, "DD-PBE0": -0.7}, "r²SCAN_lowest_sites": {"cell 1": {"from_its_crystal_eV": 6.38, "film's_bonds_changed": {"broken": {"Si–O": 1}}, "neighbours_Å": "O 1.92, Si 2.27, O 2.35, O 2.63", "guest's_Bader_charge_e": 0.12, "cell's_moment_μB": 2.0, "guest's_Hirshfeld_moment_μB": 1.77, "highest_filled_level": {"over_the_film's_valence_edge_eV": 3.02, "share_on_the_guest": 0.7}, "lowest_empty_level": {"over_the_film's_valence_edge_eV": 4.43, "share_on_the_guest": 0.82}, "atoms_within_3.6_Å_of_the_guest_xyz": "O -1.65 0.04 0.97; Si -0.17 1.84 -1.32; O 2.17 -0.20 -0.88; O 0.35 -2.10 1.55; O 0.81 0.18 2.67; B -2.59 1.01 1.08; Si 2.59 1.40 -1.15; O 1.39 2.07 -1.96; O -1.21 1.61 -2.60; Si 1.11 -1.41 2.81; O 2.74 2.06 0.31; O -3.00 1.75 0.00; Si 2.84 -1.65 -1.28; O -0.59 3.37 -0.85; B 0.17 -3.37 1.03"}, "cell 2": {"from_its_crystal_eV": 6.12, "film's_bonds_changed": {"broken": {"Si–O": 1}}, "neighbours_Å": "O 1.88, O 2.04, B 2.21, Si 2.35", "guest's_Bader_charge_e": 0.16, "cell's_moment_μB": 2.0, "guest's_Hirshfeld_moment_μB": 1.62, "highest_filled_level": {"over_the_film's_valence_edge_eV": 2.03, "share_on_the_guest": 0.8}, "lowest_empty_level": {"over_the_film's_valence_edge_eV": 3.8, "share_on_the_guest": 0.7}, "atoms_within_3.6_Å_of_the_guest_xyz": "O 1.05 1.32 0.83; O -0.82 -1.76 -0.64; B -1.33 -1.59 0.76; Si -1.56 1.65 -0.62; O -0.73 -2.43 1.69; Si 1.94 2.34 -0.08; O -2.93 0.77 -0.79; O 1.47 2.28 -1.63; O -2.71 -1.41 0.84; O -1.13 2.46 -1.98; Si -1.16 -2.29 -2.18; O -1.93 2.77 0.54; O 3.06 -0.20 -1.64; Si -3.48 -0.03 0.54; O 0.15 -1.87 -3.00; Si 0.30 2.22 -2.75; O 0.20 0.78 -3.48"}}}, "+1": {"mean_from_its_crystal_eV": {"r²SCAN": 6.88, "r²SCAN+rVV10": 6.91, "PBEsol": 7.58}, "mean_from_the_free_atom_eV": {"r²SCAN": -1.2, "r²SCAN+rVV10": -1.65, "PBEsol": -1.88, "HSE06": -0.9, "DD-PBE0": -0.89}, "r²SCAN_lowest_sites": {"cell 1": {"from_its_crystal_eV": 6.95, "charge_correction_in_that_eV": 0.43, "film's_bonds_changed": {"broken": {"B–O": 1}}, "neighbours_Å": "O 1.84, B 2.08, O 2.11", "guest's_Bader_charge_e": 0.95, "cell's_moment_μB": 3.0, "guest's_Hirshfeld_moment_μB": 2.43, "highest_filled_level": {"over_the_film's_valence_edge_eV": 0.71, "share_on_the_guest": 0.77}, "lowest_empty_level": {"over_the_film's_valence_edge_eV": 2.35, "share_on_the_guest": 0.66}, "atoms_within_3.6_Å_of_the_guest_xyz": "O 0.60 -0.59 -1.64; B -1.34 1.28 -0.94; O -0.77 0.12 1.96; O 2.46 -1.15 0.64; O 1.15 2.61 0.13; O -2.03 0.83 -1.99; Si -0.76 -1.49 2.49; O -1.37 2.61 -0.59; O -1.52 -2.25 1.30; Si 1.89 -0.20 -2.56; O 0.80 -1.84 2.53; Si -0.31 3.26 0.46; Si -1.40 1.51 2.70; O -0.75 2.77 1.95; O 2.08 1.42 -2.54"}, "cell 2": {"from_its_crystal_eV": 6.82, "charge_correction_in_that_eV": 0.43, "film's_bonds_changed": {"broken": {"B–O": 1}}, "neighbours_Å": "O 1.85, B 2.08, O 2.13", "guest's_Bader_charge_e": 0.92, "cell's_moment_μB": 3.0, "guest's_Hirshfeld_moment_μB": 2.48, "highest_filled_level": {"over_the_film's_valence_edge_eV": 0.75, "share_on_the_guest": 0.8}, "lowest_empty_level": {"over_the_film's_valence_edge_eV": 2.46, "share_on_the_guest": 0.72}, "atoms_within_3.6_Å_of_the_guest_xyz": "O 1.54 0.24 0.99; B 1.10 0.60 -1.66; O -1.79 -0.10 -1.15; B -1.85 1.10 -1.94; O 0.98 -0.21 -2.74; O -1.16 2.43 1.25; O 1.87 1.70 -1.59; O -1.58 2.28 -1.36; Si 3.14 -0.14 0.81; O 0.91 -2.69 -1.75; O -2.46 -2.44 -0.38; Si -2.73 -1.46 -1.61; O 3.33 -1.11 -0.46"}}}, "+2": {"mean_from_its_crystal_eV": {"r²SCAN": 8.74, "r²SCAN+rVV10": 8.66, "PBEsol": 9.26}, "mean_from_the_free_atom_eV": {"r²SCAN": 0.66, "r²SCAN+rVV10": 0.09, "PBEsol": -0.2, "HSE06": 0.46, "DD-PBE0": -0.2}, "r²SCAN_lowest_sites": {"cell 1": {"from_its_crystal_eV": 8.88, "charge_correction_in_that_eV": 1.66, "film's_bonds_changed": "none", "neighbours_Å": "O 2.05, O 2.07, O 2.13, O 2.15, O 2.58", "guest's_Bader_charge_e": 1.2, "cell's_moment_μB": 2.0, "guest's_Hirshfeld_moment_μB": 1.7, "highest_filled_level": {"over_the_film's_valence_edge_eV": -0.06, "share_on_the_guest": 0.81}, "lowest_empty_level": {"over_the_film's_valence_edge_eV": 1.21, "share_on_the_guest": 0.76}, "atoms_within_3.6_Å_of_the_guest_xyz": "O 1.53 -1.35 -0.21; O -1.54 1.35 0.32; O 0.43 1.79 -1.06; O -0.47 -1.71 1.21; O -0.68 -0.39 -2.46; Si 1.14 -2.14 1.22; Si -1.16 2.28 -1.03; Si -2.63 0.65 1.39; O -2.88 -0.86 0.85; B -1.89 0.28 -2.61; Si 1.77 2.66 -0.51; Si -2.10 -2.22 1.26; O -1.77 0.56 2.75; O 1.93 -1.38 2.36; O -1.96 1.61 -2.25; Si 2.60 -1.64 -1.49; O 3.00 1.67 -0.49; O 1.37 3.06 0.98; O 1.64 1.20 2.88; O 1.66 -1.56 -2.78; Si 0.58 -0.59 -3.50"}, "cell 2": {"from_its_crystal_eV": 8.61, "charge_correction_in_that_eV": 1.68, "film's_bonds_changed": "none", "neighbours_Å": "O 2.06, O 2.08, O 2.10, O 2.13", "guest's_Bader_charge_e": 1.2, "cell's_moment_μB": 2.0, "guest's_Hirshfeld_moment_μB": 1.74, "highest_filled_level": {"over_the_film's_valence_edge_eV": -0.44, "share_on_the_guest": 0.85}, "lowest_empty_level": {"over_the_film's_valence_edge_eV": 1.18, "share_on_the_guest": 0.8}, "atoms_within_3.6_Å_of_the_guest_xyz": "O -1.12 0.58 -1.62; O -1.37 1.43 0.62; O 1.35 0.20 1.59; O 0.86 -1.77 -0.81; Si -1.63 2.04 -0.91; Si 1.08 -3.00 0.39; Si 1.05 1.50 2.67; Si 2.69 -0.89 1.65; Si -0.71 0.37 -3.26; O 1.93 -2.30 1.57; O -0.52 1.48 3.01; Si 0.65 -2.25 -2.46; O -0.11 -1.09 -3.26; O -0.59 3.18 -1.17; Si -1.77 2.03 2.17; O -0.36 -3.43 0.91"}}}, "+3": {"mean_from_its_crystal_eV": {"r²SCAN": 12.41, "r²SCAN+rVV10": 12.23, "PBEsol": 12.33}, "mean_from_the_free_atom_eV": {"r²SCAN": 4.32, "r²SCAN+rVV10": 3.67, "PBEsol": 2.87, "HSE06": 3.82, "DD-PBE0": 3.07}, "r²SCAN_lowest_sites": {"cell 1": {"from_its_crystal_eV": 12.54, "charge_correction_in_that_eV": 3.72, "film's_bonds_changed": "none", "neighbours_Å": "O 2.07, O 2.08, O 2.08, O 2.12, O 2.12, O 2.13", "guest's_Bader_charge_e": 1.62, "cell's_moment_μB": 1.0, "guest's_Hirshfeld_moment_μB": 0.81, "highest_filled_level": {"over_the_film's_valence_edge_eV": -2.16, "share_on_the_guest": 0.67}, "lowest_empty_level": {"over_the_film's_valence_edge_eV": -0.86, "share_on_the_guest": 0.73}, "atoms_within_3.6_Å_of_the_guest_xyz": "O -0.81 1.83 -0.51; O 0.65 -0.67 -1.85; O 1.64 0.86 0.93; O -1.65 -0.93 -0.96; O -0.72 1.11 1.66; O -0.27 -1.98 0.75; B -1.45 1.93 0.75; Si -0.90 -0.70 -2.48; Si -1.94 -1.97 0.36; Si 0.81 1.44 2.28; O 1.82 -2.45 -0.14; B 0.67 -2.99 0.32; O 2.99 0.34 -1.16; O -1.26 0.79 -2.90; Si 2.30 -0.58 -2.27; Si 2.93 1.49 -0.05; O -2.79 -1.18 1.46; Si -1.52 2.17 -2.08"}, "cell 2": {"from_its_crystal_eV": 12.27, "charge_correction_in_that_eV": 3.68, "film's_bonds_changed": "none", "neighbours_Å": "O 2.05, O 2.08, O 2.11, O 2.12, O 2.19, O 2.21", "guest's_Bader_charge_e": 1.64, "cell's_moment_μB": 1.0, "guest's_Hirshfeld_moment_μB": 0.79, "highest_filled_level": {"over_the_film's_valence_edge_eV": -2.17, "share_on_the_guest": 0.69}, "lowest_empty_level": {"over_the_film's_valence_edge_eV": -0.78, "share_on_the_guest": 0.71}, "atoms_within_3.6_Å_of_the_guest_xyz": "O -0.51 -0.97 -1.73; O -1.45 1.46 0.31; O -1.49 -0.83 1.25; O 1.58 -1.29 0.58; O 1.23 0.67 -1.69; O 0.99 0.77 1.81; Si 2.40 0.01 1.32; Si -2.48 0.53 1.32; Si 0.58 -0.33 -2.89; Si -1.68 -2.50 1.00; O 3.05 0.91 0.19; O -0.21 -3.06 1.26; Si 2.71 1.42 -1.31; Si -1.35 3.00 -0.51; O -2.15 -2.59 -0.53; Si 1.37 -2.90 1.18; Si -1.73 -2.19 -2.00; B 0.76 1.48 3.05; O 0.11 3.57 -0.18"}}}}, "run_times": ["the guest's starting places, by geometry alone, 2 runs: 11 to 13 s each on 4 vCPUs (AMD EPYC 9755).", "relaxations with a learned potential, and not DFT, 20 runs (111 atoms): 5 to 30 s each on one shared H100.", "relaxations at each charge, in r²SCAN at the searches' cutoff, in our DFT code, 2 runs (111 atoms): 541 to 575 s each on one H100.", "single points in r²SCAN, then r²SCAN+rVV10, then PBEsol, with the search for lower states, in our DFT code, 12 runs (110 to 111 atoms): 58 to 576 s each on 8 vCPUs (AMD EPYC, AMD EPYC 9755).", "single points in HSE06, then DD-PBE0, with the search for lower states, in our DFT code, 2 runs (110 atoms): 16 to 19 s each on one H200.", "relaxations at each charge, in r²SCAN at the searches' cutoff, in our DFT code, 2 runs (111 atoms): 2,504 to 3,874 s each on 4 vCPUs (AMD EPYC 9755).", "single points in HSE06, then DD-PBE0, with the search for lower states, in our DFT code, 10 runs (111 atoms): 33 to 71 s each on one H100.", "relaxations of the film with the guest taken out, in r²SCAN at the searches' cutoff, in our DFT code, 2 runs (110 atoms): 663 to 1,039 s each on 4 vCPUs (AMD EPYC 9755).", "the free atom in r²SCAN, in our DFT code (1 atoms): 30 s on 8 vCPUs (AMD EPYC).", "the free atom in r²SCAN+rVV10, in our DFT code (1 atoms): 38 s on 8 vCPUs (AMD EPYC).", "the free atom in PBEsol, in our DFT code (1 atoms): 22 s on 8 vCPUs (AMD EPYC).", "the free atom in HSE06, in our DFT code (1 atoms): 49 s on 8 vCPUs (AMD EPYC).", "the free atom in DD-PBE0, in our DFT code (1 atoms): 134 s on 8 vCPUs (AMD EPYC 9755).", "the guest's own crystal, relaxed in r²SCAN, in our DFT code (2 atoms): 19 s on 8 vCPUs (AMD EPYC).", "the guest's own crystal, relaxed in r²SCAN+rVV10, in our DFT code (2 atoms): 22 s on 8 vCPUs (AMD EPYC).", "the guest's own crystal, relaxed in PBEsol, in our DFT code (2 atoms): 13 s on 8 vCPUs (AMD EPYC)."]}